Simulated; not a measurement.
{"formula": "Ti3GaH", "space_group": "Pm-3m", "property": "plasma frequency and Fermi velocity", "method": {"name": "r²SCAN", "program": "The DFT code and BoltzTraP2 26.3.1", "known_error": "In our tests on 28 metals, its plasma frequencies missed the measured ones by 13% in the median and were mostly too high, most of all in the magnets Fe and FeSn, at 1.7 and 2.6 times the measured."}, "notes": ["BoltzTraP2 interpolated the bands from 1785 irreducible k-points. The sums over the Fermi surface are at 300 K, without spin–orbit coupling. The plasma frequency is Drude's, unscreened. All electrons are taken to have one mean free path λ, which isn't calculated. Correlations that make electrons heavier are left out."], "structure": {"cell": {"a": 4.032}, "sites": [["Ti", "3c", 0, 0.5, 0.5], ["Ga", "1a", 0, 0, 0], ["H", "1b", 0.5, 0.5, 0.5]], "relaxed_in": "r²SCAN", "starting_structure": "a calculated one, made by putting other elements into a structure from the Materials Project or the Crystallography Open Database and relaxing it with the learned potential PET-OMat"}, "values": {"plasma_frequency_eV": 2.67, "rms_fermi_velocity_1e5_m_per_s": 2.15, "resistivity_times_mean_free_path_1e-16_ohm_m2": 16.4}, "ground_state": {"method": "r²SCAN", "program": "dft", "energy_above_hull_meV_per_atom": 0, "magnetic_order": "none"}, "notes_on_the_results": {"notes": ["On their own k-mesh, these sums have 0.77 states per eV and atom at the Fermi level."]}, "run_times": {"this_property": ["r²SCAN single point with band energies, 7 runs (5 atoms, 686 k-points): from 8 s (bands at 55 k-points) to 16 s (bands at 320 k-points) on 4 vCPUs (Intel Xeon), summing to 83 s.", "r²SCAN single point with band energies, 2 runs (5 atoms, 686 k-points): 15 s (bands at 1,785 k-points) and 20 s (bands at 728 k-points) on 16 vCPUs (Intel Xeon).", "BoltzTraP2, band interpolation and Boltzmann transport, 5 runs (5 atoms, 4 bands): from 3 s (55 irreducible k-points) to 57 s (1,785 irreducible k-points) on 4 vCPUs (AMD EPYC), summing to 84 s.", "Together these used 20 vCPU-minutes."]}}